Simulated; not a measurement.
{"formula": "GaCr2Se4", "space_group": "Fd-3m", "property": "magnetic ground state among collinear orders", "method": {"name": "r²SCAN", "program": "dft", "known_error": "On metals of V to Ni other than oxides and halides in our tests, it told rightly whether a magnet has a net moment or is an antiferromagnet in 82 of 96, made strong magnets' net moments 14% too large on average, and gave moments to 13 of 22 that have no magnetic order. Its competing phases and elements may have used any of our builds. Put on one zero, their energies agreed within 0.13 meV per atom in nine of ten, but about one magnetic run in fifty ended in another state."}, "notes": ["The moments are spins alone, and a site's is that within a sphere whose radius is about 0.4 of its atom's shortest bond.", "The polarisation is averaged over about 0.1 eV.", "Moments that are too large can reverse the polarisation's sign, as they do in iron.", "In our tests r²SCAN made most magnetic metals' net moments too large, a few by over half. A weak moment can be several times too large, and even a large one may not be real.", "Without a U, r²SCAN can turn an insulating sulfide or selenide with moments into a metal, as r²SCAN did GaV₄S₈ in our tests, though most such metals had no gap in HSE06 either."], "caution": "Some of these results are doubtful; see the notes after them.", "values": {"magnetic_order": "ferromagnetic", "kind_of_order_is_decided_in_this_method": true, "net_moment_μB_per_formula_unit": 6.78, "magnetisation_T": 0.52, "site_moments_μB": {"Ga": 0.07, "Cr": 3.2, "Se": -0.08}, "spin_polarisation_at_fermi_level_percent": 70, "list_of_orders": [{"order": "parallel spins", "energy_meV_per_magnetic_atom": 0}, {"order": "spins opposed in 1/4 of the Cr–Cr pairs at 3.76 Å and half at 6.52 Å", "energy_meV_per_magnetic_atom": 56}, {"order": "spins opposed in 1/3 of the Cr–Cr pairs at 3.76 Å and 2/3 at 6.52 Å", "energy_meV_per_magnetic_atom": 67}, {"order": "spins opposed in 2/3 of the Cr–Cr pairs at 3.76 Å and 2/3 at 6.52 Å", "energy_meV_per_magnetic_atom": 74}]}, "structure": {"origin_choice": 2, "cell": {"a": 10.647}, "sites": [["Ga", "8a", 0.125, 0.125, 0.125], ["Cr", "16d", 0.5, 0.5, 0.5], ["Se", "32e", 0.2591, 0.2591, 0.2591]], "relaxed_in": "r²SCAN", "starting_structure": "a calculated one from the Alexandria database"}, "ground_state": {"method": "r²SCAN", "program": "dft", "energy_above_hull_meV_per_atom": 26}, "notes_on_the_results": {"notes": ["By their coarse meshes of k-points, the list's energies can be several meV off.", "This is the lowest state found from five collinear starts. The list's distances and energies, per Cr, are from rougher runs with fewer k-points, on the structure relaxed from parallel spins. With the two compared states relaxed and with the full k-points, the best other state lies 50 meV per Cr higher. The list leaves out further states, from +110 up."]}}